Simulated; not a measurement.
{"formula": "NiInSb", "space_group": "F-43m", "property": "plasma frequency and Fermi velocity", "method": {"name": "r²SCAN", "program": "The DFT code and BoltzTraP2 26.3.1", "known_error": "In our tests on 28 metals, its plasma frequencies missed the measured ones by 13% in the median and were mostly too high, most of all in the magnets Fe and FeSn, at 1.7 and 2.6 times the measured."}, "notes": ["BoltzTraP2 interpolated the bands from 286 irreducible k-points. The sums over the Fermi surface are at 300 K, without spin–orbit coupling. The plasma frequency is Drude's, unscreened. All electrons are taken to have one mean free path λ, which isn't calculated. Correlations that make electrons heavier are left out."], "values": {"plasma_frequency_eV": 5.16, "rms_fermi_velocity_1e5_m_per_s": 7.74, "resistivity_times_mean_free_path_1e-16_ohm_m2": 14.8}, "structure": {"cell": {"a": 6.22}, "sites": [["Ni", "4a", 0, 0, 0], ["In", "4c", 0.25, 0.25, 0.25], ["Sb", "4d", 0.75, 0.75, 0.75]], "relaxed_in": "r²SCAN", "starting_structure": "a calculated one from the Open Quantum Materials Database"}, "ground_state": {"method": "r²SCAN", "program": "dft", "energy_above_hull_meV_per_atom": 63, "magnetic_order": "none"}, "notes_on_the_results": {"notes": ["On their own k-mesh, these sums have 0.34 states per eV and atom at the Fermi level."]}, "run_times": {"this_property": ["r²SCAN single point with band energies, 5 runs (3 atoms, 9×9×9 k-mesh): from 7 s (bands at 56 k-points) to 13 s (bands at 320 k-points) on 4 vCPUs (AMD EPYC), summing to 47 s.", "BoltzTraP2, band interpolation and Boltzmann transport, 3 runs (3 atoms, 3 bands): from 9 s (120 irreducible k-points) to 11 s (286 irreducible k-points) on 4 vCPUs (AMD EPYC), summing to 31 s.", "Together these used 5.2 vCPU-minutes."]}}